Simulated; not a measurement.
{"formula": "KMgP", "space_group": "P4/nmm", "property": "relaxed structure and formation energy", "method": {"name": "r²SCAN", "program": "dft", "known_error": "On compounds other than oxides and halides in our tests, it missed measured formation enthalpies by 0.06 eV per atom and volumes by 1.6% on average. Its competing phases and elements may have used any of our builds. Put on one zero, their energies agreed within 0.13 meV per atom in nine of ten, but about one magnetic run in fifty ended in another state."}, "notes": ["A learned potential took the relaxation's first steps, and DFT finished it. No distortion of lower symmetry was looked for, except any that an order of spins or orbitals brings, so the crystal may be unstable against one.", "The hull is built from a list of measured and predicted phases of these elements, in the same method. Most of those were relaxed by a learned potential and then loosely by DFT, which in a few left the potential's cell as it was.", "The formation energy is relative to bcc K, hcp Mg and black P (measured enthalpies usually start from red P or else from white P, which lies higher).", "The gap in r²SCAN is typically 20 to 30% too narrow, by our tests."], "structure": {"origin_choice": 2, "cell": {"a": 4.448, "c": 7.562}, "sites": [["K", "2c", 0.25, 0.25, 0.3602], ["Mg", "2a", 0.75, 0.25, 0], ["P", "2c", 0.25, 0.25, 0.8151]], "relaxed_in": "r²SCAN", "before_relaxation": {"source": "a calculated one from the Materials Project", "space_group": "P4/nmm", "origin_choice": 2, "cell": {"a": 4.449, "c": 7.542}, "sites": [["K", "2c", 0.25, 0.25, 0.3597], ["Mg", "2a", 0.75, 0.25, 0], ["P", "2c", 0.25, 0.25, 0.8149]]}}, "values": {"formation_energy_eV_per_atom": -0.813, "energy_above_hull_meV_per_atom": 0, "cohesive_energy_eV_per_atom": 2.79, "band_gap_eV": 2.3, "gap_is_direct": false, "least_direct_gap_eV": 2.35, "density_g_per_cm3": 2.09, "volume_Å3_per_atom": 24.94, "magnetic_order": "none", "dimensions_of_bonding": 3, "is_polar": false, "nearest_neighbours_Å": {"Mg–P": 2.63, "K–P": 3.41}, "neighbours": {"K": "5 P (4 at 3.41 and 1 at 3.44 Å) [KP₅ square pyramid; 1 more P at 4.12 Å]", "Mg": "4 P at 2.63 Å [MgP₄ tetrahedron, angles 106 to 116°]", "P": "4 Mg at 2.63 Å and 5 K (4 at 3.41 and 1 at 3.44 Å)"}, "shortest_distances_of_other_pairs_Å": {"Mg–Mg": 3.15, "K–Mg": 3.52, "K–K": 3.79}, "lowest_mixture_of_other_formulas": [{"formula": "KMg4P3", "space_group": "R-3m", "share_of_atoms": 0.667, "formation_energy_eV_per_atom": -0.793, "structure_is_by_analogy": true}, {"formula": "K3P", "space_group": "P6_3/mmc", "share_of_atoms": 0.333, "formation_energy_eV_per_atom": -0.351, "structure_is_from": "the Materials Project"}], "energy_above_that_mixture_meV_per_atom": -167}, "notes_on_the_results": {"notes": ["Through its 4 P, Mg shares edges with 4 Mg, and corners with 4 Mg (Mg–P–Mg 116°). That count leaves out K.", "Learned potentials relaxed some other structures of this formula and put them higher, and DFT didn't calculate them. The nearest is in space group P6_3/mmc, and is estimated to lie about 155 meV per atom higher.", "The relaxed crystal is itself among the listed phases, one from the Materials Project, and the Materials Project or the COD lists a sample in its space group.", "No moments survive from a start with parallel spins.", "The band gap is indirect, from Z to Γ. The least direct gap lies at Γ."]}, "run_times": {"relaxation_and_ground_state": ["r²SCAN single point, 2 runs (6 atoms): 7 s (75 k-points, spin-polarised) and 8 s (294 k-points) on 4 vCPUs (AMD EPYC).", "r²SCAN relaxation (6 atoms, 75 k-points, 3 steps): 8 s on 4 vCPUs (Intel Xeon).", "r²SCAN single point with band energies, 2 runs (6 atoms, 75 k-points): 6 s (bands at 12 k-points) and 8 s (bands at 64 k-points) on 4 vCPUs.", "Together these used 2.5 vCPU-minutes."]}}